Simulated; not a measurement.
{"material": "Al0.83Sc0.17N with La on 16.7% of the cation sites, stress-free", "series": ["Wurtzites with 8 La on cation sites, in a cell of 48 formula units, stress-free: the host changes", "Al0.83Sc0.17N with 8 X on cation sites, in a cell of 48 formula units, stress-free: the element X changes", "Al0.83Sc0.17N with n La on cation sites, in a cell of 48 formula units, stress-free: the number n changes"], "method": "Plane-wave PAW DFT in our DFT code, with static nuclei, in a neutral periodic cell of 48 formula units, Al32Sc8La8N48. Structures were searched with the learned potential PET-MAD, which also proposed the steps, and relaxed on r²SCAN+rVV10's forces at the k-point (¼, ¼, ¼). Values in r²SCAN, PBEsol and LDA are each relaxed again in that functional, on its own lattice, and HSE06's are single points on the r²SCAN+rVV10 structures. Energies, gaps and charges are taken on four k-points that include Γ, after a search for lower electronic states, which also tries spin in the main method, and in the others if the gap is narrow. A gap is between the last filled and the first empty level there, a defect's included. The smooth cutoff is centred at 570 eV, or 510 eV in HSE06. The cell's size and c/a are free, and it keeps its hexagonal shape. The cations are in one fixed quasi-random arrangement. VASP 6.6.1 repeated the r²SCAN+rVV10 points at (¼, ¼, ¼) and 600 eV. Coordinations are Hoppe's effective ones, with their weighted bond lengths. The dopants' and vacancies' sites aren't searched again in the reversed state, so it can differ in energy. Uniform reversal is a climbing elastic band on which the columns of atoms along c are held in step. The atoms are otherwise free. A barrier is its top over the starting state. That top wasn't tested for a second unstable direction, so a lower way may lie beside it. The polarisation is half the charge that a reversal moves along c, by Berry phases. Those phases, and the images' and the reversed state's energies, are at (¼, ¼, ¼). The steepest slope is the field along c at which the band's own path would run downhill throughout. Nothing is relaxed in a field, so it only estimates the intrinsic coercive field. Real films switch by nuclei and moving walls, at lower fields. The free path holds no atoms, and its barrier depends on the cell's size. It was searched with PET-MAD, on which its way between the saddles rests. The other methods have only the saddle that is highest in the main one.", "known_errors": ["The checks against measurements give mean differences, for r²SCAN+rVV10 unless another method is named. Our marks were set beforehand. A value's is in brackets, and changes between compositions or stresses have to be within 50% of their size, with 80% going the right way.", "The polarisation, against the remanent one of AlScN, AlBN, AlYN, AlGdN, GaScN and ZnMgO films: 7% off on 15 values (mark 10%); the changes are 37% off; 6 of 6 go the right way. This met our marks.", "The steepest slope of a uniform reversal's energy against its polarisation, in stress-free cells, against alloy films' coercive fields: 4.0 times as large on 9 values (mark 50%). This missed our marks. In clamped AlScN it's 6 times. Films switch by nuclei and moving walls.", "That slope's relative changes, against those of coercive fields: the changes are 39% off; 12 of 14 go the right way. This met our marks.", "Barriers have no measured values. Other dopants weren't checked, nor the effects of vacancies.", "VASP's r²SCAN+rVV10 differs by 1% on 6 barriers (of 228 meV per formula unit on average).", "In undoped crystals, on 24 barriers (of 409 meV per formula unit on average), the differences from the RPA are 3% for r²SCAN+rVV10, 4% for r²SCAN, 8% for PBEsol, 4% for LDA and 2% for HSE06.", "The free path is searched twice, the second time harder, and the lower sound one is kept. ", "Our DFT code warns that the Berry phases' mesh is coarse, but 2×2×4 k-points changed 7 polarisations by 0.2% at most.", "Another quasi-random arrangement of the dopants changed 12 uniform barriers by 4% on average, and 19 meV per formula unit at most."], "doubts": ["Some of these results are doubtful; see the notes after them."], "starting_state": {"r²SCAN+rVV10": {"a_A": 3.328, "c_A": 5.198, "c_over_a": 1.562, "mean_u": 0.3898, "least_and_most_buckling_of_a_column_A": [0.21, 0.74], "volume_per_cation_site_A3": 24.92, "by_element": {"Al": {"coordination": 3.9, "bond_A": 1.92, "bader_charge_e": 2.48}, "La": {"coordination": 4.0, "bond_A": 2.335, "bader_charge_e": 1.79}, "Sc": {"coordination": 4.0, "bond_A": 2.101, "bader_charge_e": 1.88}, "N": {"coordination": 3.4, "bond_A": 1.955, "bader_charge_e": -2.27}}}, "gap_eV": {"r²SCAN+rVV10": 2.52, "HSE06": 3.31}}, "uniform_reversal": {"by the layered hexagonal structure": {"motion": "Each buckled layer flattens, and buckles the other way.", "barrier_meV_per_formula_unit": {"r²SCAN+rVV10": 216.7, "r²SCAN": 222.7, "PBEsol": 173.8, "LDA": 174.0, "HSE06": 211.2, "r²SCAN+rVV10 in VASP": 217.2}, "polarisation_uC_per_cm2": {"r²SCAN+rVV10": 108.7, "r²SCAN": 108.5, "PBEsol": 107.2, "LDA": 108.7}, "steepest_slope_as_a_field_there_and_back_MV_per_cm": {"r²SCAN+rVV10": [23.4, 33.8], "r²SCAN": [23.8, 34.7], "PBEsol": [19.2, 28.3], "LDA": [19.4, 29.2]}, "reversed_state's_energy_meV_per_formula_unit": {"r²SCAN+rVV10": -22.8, "r²SCAN": -22.1, "PBEsol": -19.8, "LDA": -21.1}, "r²SCAN+rVV10": {"anions'_mean_travel_against_the_cations_A": 1.145, "effective_charge_of_an_anion_over_that_travel_e": -2.95, "images": {"charge_switched_uC_per_cm2": [0.0, 4.4, 12.3, 25.5, 46.4, 75.4, 109.2, 145.4, 174.8, 194.4, 206.2, 213.0, 217.4], "energy_meV_per_formula_unit": [0.0, 9.6, 34.9, 82.5, 142.7, 195.4, 216.6, 193.4, 139.8, 79.5, 27.3, -10.3, -22.8], "largest_force_left_eV_per_A": 0.05}}, "top": {"r²SCAN+rVV10": {"a_A": 3.518, "c_A": 4.539, "c_over_a": 1.29, "mean_u": 0.5, "least_and_most_buckling_of_a_column_A": [-0.03, 0.08], "volume_per_cation_site_A3": 24.32, "by_element": {"Al": {"coordination": 4.0, "bond_A": 1.955, "bader_charge_e": 2.49}, "La": {"coordination": 4.6, "bond_A": 2.365, "bader_charge_e": 1.79}, "Sc": {"coordination": 4.4, "bond_A": 2.114, "bader_charge_e": 1.88}, "N": {"coordination": 3.6, "bond_A": 1.993, "bader_charge_e": -2.27}}}, "gap_eV": {"r²SCAN+rVV10": 1.72, "HSE06": 2.37}}}}, "lowest_free_path_found": {"search": "PET-MAD relaxed 10 paths, towards 1 reversed state. The one that was kept, by its r²SCAN+rVV10 top, began as the route by the layered hexagonal structure, taken by single columns. It has 14 high summits in PET-MAD, of which r²SCAN+rVV10 refined 2.", "barrier_meV_per_formula_unit": {"r²SCAN+rVV10": 16.3, "r²SCAN": 14.5, "PBEsol": 17.5, "LDA": 17.9, "HSE06": 14.2, "r²SCAN+rVV10 in VASP": 16.5}, "PET-MAD": {"deepest_well_on_the_way_under_both_polar_states_meV_per_formula_unit": 18}, "r²SCAN+rVV10": {"barrier_eV_per_cell": 0.78, "barrier_over_the_lowest_uniform_one": 0.08, "columns_at_the_top": {"under a fifth of the way": 19, "on their way": 1, "over four fifths of the way": 4}}, "top": {"r²SCAN+rVV10": {"a_A": 3.334, "c_A": 5.221, "c_over_a": 1.566, "mean_u": 0.4295, "least_and_most_buckling_of_a_column_A": [-0.78, 0.75], "volume_per_cation_site_A3": 25.12, "by_element": {"Al": {"coordination": 3.9, "bond_A": 1.914, "bader_charge_e": 2.48}, "La": {"coordination": 4.1, "bond_A": 2.355, "bader_charge_e": 1.81}, "Sc": {"coordination": 4.1, "bond_A": 2.105, "bader_charge_e": 1.88}, "N": {"coordination": 3.3, "bond_A": 1.948, "bader_charge_e": -2.27}}}, "gap_eV": {"r²SCAN+rVV10": 2.5, "HSE06": 3.26}}}, "changes": {"from": "AlN with Sc on 16.7% of the cation sites, stress-free", "the barrier to uniform reversal by the layered hexagonal structure, in meV per formula unit": {"r²SCAN+rVV10": 67.3, "r²SCAN": 64.0, "PBEsol": 57.8, "LDA": 62.3, "HSE06": 64.3, "methods_agree_on_the_sign": "yes"}, "the barrier on the lowest free path found, in meV per formula unit": {"r²SCAN+rVV10": -60.5, "r²SCAN": -59.5, "PBEsol": -56.3, "LDA": -58.5, "HSE06": -59.5, "methods_agree_on_the_sign": "yes"}, "the polarisation that reverses by the layered hexagonal structure, in μC/cm²": {"r²SCAN+rVV10": -14.7, "r²SCAN": -15.0, "PBEsol": -15.1, "LDA": -15.1, "methods_agree_on_the_sign": "yes"}}, "r²SCAN+rVV10_structure_at_the_top_by_the_layered_hexagonal_structure": {"cell_A": [[10.554, 0.0, 0.0], [0.0, 12.186, 0.0], [0.0, 0.0, 9.078]], "fractional_positions": {"Al": "0.0062 0.9963 0.9784; 0.1717 0.2359 0.9817; 0.0018 0.1514 0.2018; 0.1837 0.4134 0.2100; 0.0015 0.9915 0.4716; 0.0026 0.1460 0.7489; 0.0158 0.4902 0.9963; 0.1634 0.7633 0.9637; 0.1665 0.9277 0.2100; 0.0284 0.5023 0.4518; 0.1613 0.7617 0.4868; 0.0042 0.6814 0.7451; 0.1627 0.9245 0.7395; 0.3248 0.0016 0.9755; 0.4959 0.2466 0.9771; 0.3415 0.1624 0.2020; 0.4946 0.4016 0.2217; 0.5109 0.2473 0.4629; 0.3395 0.1537 0.7459; 0.3397 0.5003 0.9823; 0.4806 0.7653 0.9787; 0.4877 0.9281 0.2023; 0.4690 0.7577 0.4593; 0.4869 0.9276 0.7441; 0.8494 0.2373 0.9864; 0.6675 0.1728 0.1956; 0.8482 0.2321 0.4604; 0.6698 0.1654 0.7530; 0.8245 0.7670 0.9687; 0.8304 0.9302 0.1986; 0.6243 0.4991 0.4524; 0.8433 0.9265 0.7514", "La": "0.1680 0.2415 0.4713; 0.1704 0.4138 0.7251; 0.9921 0.6816 0.2166; 0.6643 0.0158 0.4748; 0.8478 0.4012 0.7068; 0.6779 0.4897 0.9741; 0.8265 0.7453 0.4820; 0.6471 0.6775 0.7173", "Sc": "0.3297 0.9953 0.4730; 0.4939 0.3991 0.7088; 0.3220 0.6781 0.2098; 0.3442 0.5163 0.4532; 0.3195 0.6790 0.7292; 0.6602 0.0034 0.9743; 0.8544 0.3967 0.2390; 0.6393 0.6812 0.2176", "N": "0.0009 0.9941 0.2083; 0.1739 0.2408 0.1992; 0.9846 0.1401 0.4675; 0.1824 0.4343 0.4439; 0.0030 0.9947 0.7424; 0.1683 0.2137 0.7523; 0.0076 0.1552 0.9853; 0.1808 0.4135 0.9921; 0.0245 0.4911 0.2107; 0.1724 0.7781 0.2100; 0.0249 0.6593 0.4959; 0.1525 0.9154 0.4765; 0.0061 0.5297 0.7389; 0.1531 0.7702 0.7414; 0.9980 0.6776 0.9649; 0.1678 0.9241 0.9728; 0.3270 0.0056 0.2137; 0.5015 0.2437 0.2037; 0.3702 0.1592 0.4704; 0.4886 0.3988 0.4568; 0.3273 0.9998 0.7344; 0.5009 0.2272 0.7383; 0.3389 0.1600 0.9788; 0.4841 0.4033 0.9757; 0.3472 0.4965 0.2095; 0.4796 0.7749 0.2006; 0.3148 0.6882 0.4703; 0.4874 0.9043 0.4697; 0.3543 0.5129 0.7267; 0.4717 0.7785 0.7383; 0.3228 0.6696 0.9725; 0.4807 0.9242 0.9770; 0.6594 0.0109 0.2071; 0.8397 0.2239 0.2087; 0.6774 0.2074 0.4723; 0.9122 0.3805 0.4560; 0.6615 0.9998 0.7430; 0.8416 0.2095 0.7394; 0.6693 0.1823 0.9755; 0.8746 0.3928 0.9867; 0.6665 0.4798 0.2484; 0.7978 0.7794 0.2040; 0.5968 0.6522 0.4426; 0.8524 0.9200 0.4746; 0.6551 0.4865 0.6749; 0.8490 0.7714 0.7538; 0.6491 0.6896 0.9755; 0.8415 0.9266 0.9765"}}, "notes_on_the_results": {"doubts": ["In PET-MAD the free path passes through a structure 18 meV per formula unit below both polar states. The barrier that is given counts from the start, and the climb out of that structure is larger."]}, "run_times": ["one route's r²SCAN+rVV10 relaxations and elastic bands in our DFT code, with starts and steps from PET-MAD (96 atoms): 1,159 s on 8 vCPUs (AMD EPYC).", "a search for paths with PET-MAD, and its r²SCAN+rVV10 saddles in our DFT code, 2 runs (96 atoms): 2,691 to 4,226 s each on 16 vCPUs (AMD EPYC).", "r²SCAN+rVV10 single points in our DFT code, with a search for lower electronic states and Bader charges (96 atoms): 392 s on 16 vCPUs (AMD EPYC).", "the phases, bands and saddle relaxed again in r²SCAN, in our DFT code, with steps from PET-MAD (96 atoms): 995 s on 8 vCPUs (AMD EPYC).", "r²SCAN single points in our DFT code, with a search for lower electronic states (96 atoms): 174 s on 16 vCPUs (AMD EPYC).", "the phases, bands and saddle relaxed again in PBEsol, in our DFT code, with steps from PET-MAD (96 atoms): 665 s on 8 vCPUs (AMD EPYC).", "PBEsol single points in our DFT code, with a search for lower electronic states (96 atoms): 54 s on 16 vCPUs (AMD EPYC).", "the phases, bands and saddle relaxed again in LDA, in our DFT code, with steps from PET-MAD (96 atoms): 567 s on 8 vCPUs (AMD EPYC).", "LDA single points in our DFT code, with a search for lower electronic states (96 atoms): 38 s on 16 vCPUs (AMD EPYC).", "HSE06 single points in our DFT code, with a search for lower electronic states (96 atoms): 60 s on one H200.", "r²SCAN+rVV10 single points in our DFT code, with a search for lower electronic states and Berry phases (96 atoms): 356 s on 16 vCPUs (AMD EPYC).", "r²SCAN single points in our DFT code, with a search for lower electronic states and Berry phases (96 atoms): 234 s on 16 vCPUs (AMD EPYC).", "PBEsol single points in our DFT code, with a search for lower electronic states and Berry phases (96 atoms): 83 s on 16 vCPUs (AMD EPYC).", "LDA single points in our DFT code, with a search for lower electronic states and Berry phases (96 atoms): 50 s on 16 vCPUs (AMD EPYC)."]}